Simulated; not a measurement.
{"formula": "Sr8MgCu2", "space_group": "C2/m", "property": "electric field gradients and quadrupole couplings", "method": {"name": "r²SCAN", "program": "dft", "known_error": "In our tests on 74 crystals, 83 quadrupole couplings of various elements lay typically 10% from the measured ones, and within 25% four times in five, though small ones can be far off."}, "notes": ["The gradients are for atoms at rest. Vzz is the tensor's principal value of largest size. A coupling is the size of eQVzz/h, for the isotope's tabulated quadrupole moment Q (Stone, IAEA, INDC(NDS)-0833, 2021). A site's number counts its element's sites in the structure's order."], "caution": "Some of these results are doubtful; see the notes after them.", "values": {"sites": {"Sr1": {"Vzz_1e21_V_per_m2": -3.13, "asymmetry": 0.72, "isotope": "87Sr", "quadrupole_coupling_size_MHz": 23.1, "highest_NQR_line_MHz": 3.68}, "Sr2": {"Vzz_1e21_V_per_m2": 4.25, "asymmetry": 0.56, "isotope": "87Sr", "quadrupole_coupling_size_MHz": 31.3, "highest_NQR_line_MHz": 5.09}, "Sr3": {"Vzz_1e21_V_per_m2": 2.68, "asymmetry": 0.81, "isotope": "87Sr", "quadrupole_coupling_size_MHz": 19.8, "highest_NQR_line_MHz": 3.11}, "Mg": {"Vzz_1e21_V_per_m2": -0.99, "asymmetry": 0.42, "isotope": "25Mg", "quadrupole_coupling_size_MHz": 4.74, "highest_NQR_line_MHz": 1.38}, "Cu": {"Vzz_1e21_V_per_m2": -0.74, "asymmetry": 0.8, "Vzz_axis": "at 55° to its shortest bond (to Sr)", "isotope": "63Cu", "quadrupole_coupling_size_MHz": 3.92, "highest_NQR_line_MHz": 2.16}}}, "structure": {"cell": {"a": 10.097, "b": 14.653, "c": 6.327, "beta": 103.76}, "sites": [["Sr", "4g", 0, 0.2471, 0], ["Sr", "4i", 0.3787, 0, 0.2019], ["Sr", "8j", 0.1948, 0.1323, 0.5879], ["Mg", "2a", 0, 0, 0], ["Cu", "4h", 0, 0.3142, 0.5]], "relaxed_in": "r²SCAN", "starting_structure": "a calculated one from the Alexandria database"}, "ground_state": {"method": "r²SCAN", "program": "dft", "energy_above_hull_meV_per_atom": 107, "magnetic_order": "none"}, "notes_on_the_results": {"notes": ["At Cu, a coarser mesh of k-points changes the gradient by 5%.", "By Löwdin's projections, Cu's d orbitals hold 9.79 electrons, and dxy + dx²−y² − (dxz + dyz)/2 − dz² is 0.00, with z along the axis of Vzz. These counts move charge from anions to cations, so they compare only between sites with like neighbours, and to about 0.03 electron. A positive imbalance makes Vzz more positive, but uneven p orbitals, which aren't counted, often outweigh it.", "At Sr1, Sr2, Sr3 and Mg, a coarser mesh of k-points may change the gradient by up to a quarter, or by 0.04 × 10²¹ V/m² where it is small.", "Where the asymmetry is near 1, Vzz's sign and axis say little."]}, "run_times": {"this_property": ["r²SCAN single point with electric field gradients, 2 runs (11 atoms): 10 s (200 k-points) and 58 s (441 k-points) on 16 vCPUs.", "r²SCAN single point (11 atoms, 200 k-points): 11 s on 16 vCPUs (AMD EPYC).", "Together these used 21 vCPU-minutes."]}}